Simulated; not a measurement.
{"formula": "LaPd2Au2Zn", "space_group": "Cmmm", "property": "Bader charges", "method": {"name": "r²SCAN, with Bader's analysis of the density", "program": "our DFT code", "known_error": "In our tests on over 100 crystals, our DFT code's and VASP's mean charges of an element differed by 0.01 e in the median, and by about 0.3 e at most, in perchlorates, where our DFT code's match a calculation with all the electrons."}, "notes": ["A Bader charge is not an oxidation state: in a salt it's usually smaller, and in an alloy it also counts how the atoms share the space.", "Our own script averages the atoms' charges, and gives any maximum of the density on a bond between two like atoms of a non-metal or metalloid to those atoms.", "Electrons between the atoms, as in an electride, count as an atom's unless the density has a maximum there.", "The values leave out spin–orbit coupling."], "structure": {"cell": {"a": 5.653, "b": 9.094, "c": 4.477}, "sites": [["La", "2a", 0, 0, 0], ["Pd", "4f", 0.25, 0.25, 0.5], ["Au", "4i", 0, 0.3395, 0], ["Zn", "2c", 0.5, 0, 0.5]], "relaxed_in": "r²SCAN", "starting_structure": "a calculated one from the Open Quantum Materials Database"}, "values": {"mean_charges_e": {"La": 1.71, "Pd": -0.41, "Au": -0.65, "Zn": 0.41}, "mean_basin_volumes_Å3": {"La": 21.6, "Pd": 19.7, "Au": 20.4, "Zn": 13.2}}, "ground_state": {"method": "r²SCAN", "program": "our DFT code", "energy_above_hull_meV_per_atom": 52, "magnetic_order": "none"}, "run_times": {"this_property": ["Our DFT code, r²SCAN single point with Bader charges (6 atoms, 756 k-points): 28 s on 4 vCPUs (AMD EPYC)."]}}